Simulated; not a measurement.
{"material": "amorphous SiO₂/largely crystalline HfO₂ with an oxide layer of 50% Ge and 50% In", "family": "dipole layers between amorphous silica and largely crystalline hafnia", "design": {"dopant": "In", "codopant": "Ge", "share": 50}, "added_cations_1e14_per_cm2": {"Ge": 3.63, "In": 3.63}, "method": "Learned potentials made this structure. NEP89 quenched the two films, and PET-MAD relaxed them, and then, with every mass set to 25 u, melted the middle of the stack at 5000 K, held it at 3200 K for 4.5 ps, cooled it to 1400 K in 9 ps and then to 100 K, and relaxed it. r²SCAN at 500 eV (PAW, Γ point, dipole correction) then relaxed it for up to 12 steps, towards 0.12 eV/Å. Atoms tagged 0 stayed where the potentials put them, and those tagged 2 moved as one body. The undoped stacks' and crystalline oxides' values were calculated beforehand in the DFT code, with the same PAW files. A threshold shift is the vacuum step of a blank, which is the same stack with a layer of HfO₂, less this stack's.", "check_against_measurements": "This method missed its check: for six elements, differences between mean shifts were 0.32 V off, where 0.25 was allowed and predicting no change gives 0.44. That supports a large change's direction, and not its size. The other quantities are unchecked. No measured shift was compared for Ge. No measured shift was compared for In.", "limits": "There is no silicon channel, gate metal or fixed charge, and the layer was put at the interface by hand. The potentials have no explicit long-range electrostatics. PET-MAD's energies favour large dipoles more than r²SCAN's do, so it probably exaggerates differences between layers. The slab's free faces can set its gap. The melt's height is fixed by an assumed volume for each oxide, which the added thickness mostly repeats.", "note": "This is one small glass. Its step scatters from glass to glass by 0.6 to 1.2 V, depending on the layer, so only the mean of many is a prediction. A state's shares are as the DFT code divides it among the atoms, and another division would give other shares.", "zero_of_the_shifts": "The blank only adds HfO₂ to HfO₂, which should shift nothing, yet its vacuum step lies 0.26 ± 0.05 V from that of the stack with no layer, for an unknown cause. So the zero of these shifts is unsure by about that much, and those from the blank were mostly more negative than the measured ones. This layer's mean shift is negative from the blank and positive from the stack with no layer, so the calculation doesn't show which way it moves a threshold.", "threshold_shift_of_all_cells_V": {"mean": -0.031, "standard_error": 0.067, "cells": 126, "mean_from_the_stack_with_no_layer": 0.234}, "r2SCAN": {"vacuum_step_hafnia_less_silica_eV": -1.493, "slab_gap_eV": 3.437, "highest_filled_state_shares": {"Si": 0.0, "O": 0.94, "Hf": 0.05, "Ge": 0.0, "In": 0.0}, "lowest_empty_state_shares": {"Si": 0.05, "O": 0.57, "Hf": 0.03, "Ge": 0.04, "In": 0.31}, "threshold_shift_V": 0.872, "largest_force_left_eV_per_angstrom": 0.071, "dopants": {"Ge": {"effective_coordination_number": 4.03, "oxygen_bond_angstrom": 1.755, "share_of_its_oxygens_on_Si": 0.44, "share_of_its_oxygens_on_Hf": 0.62}, "In": {"effective_coordination_number": 4.77, "oxygen_bond_angstrom": 2.126, "share_of_its_oxygens_on_Si": 0.69, "share_of_its_oxygens_on_Hf": 0.44}}, "Si_O_Si_bridges": 37, "oxygens_on_one_Si": 22, "O_O_bonds": 0}, "structure_from_the_learned_potentials": {"cell_angstrom": [10.5, 10.5, 29.0], "elements": "Si O O Si Si O O O O Si O O O Si O Si O Si O O O O Si O Si Si Si Si O O Si O O O Si Si Si Si O O O O Si O O O Si O O O O O O O O Si O O O O O O O O O Si O Si O Si O Si O O O Hf O O Hf O Hf Hf Hf O O Hf Hf O Hf O O O Hf O Hf O O O O O Hf Hf O O Hf O Hf O O O O O O Hf Hf O O Hf O O O O O Hf O Hf O O O Hf O Hf O O O Hf Hf O O Hf O O O O Ge O O In O O In O In O O O In O O Ge O O Ge Ge O O", "tags": "0111101011101010110111000111001100110100100001010011111111011110001000012122112121212112222112111121222122111121111221221211222222122112121121211111111111111111111111", "positions_angstrom": [[6.169, 8.598, 8.393], [0.412, 9.118, 14.378], [9.891, 3.2, 9.441], [9.284, 10.17, 11.032], [6.27, 0.092, 15.335], [3.147, 6.063, 6.634], [2.566, 5.049, 10.695], [7.966, 6.501, 5.891], [5.436, 8.155, 9.683], [7.328, 5.789, 11.271], [9.198, 6.288, 15.569], [3.481, 0.656, 8.054], [5.25, 10.346, 14.056], [1.668, 5.991, 7.324], [5.276, 4.525, 13.507], [1.436, 3.488, 6.025], [1.282, 7.124, 11.645], [1.004, 10.078, 13.237], [7.749, 8.847, 8.585], [9.578, 4.047, 16.971], [5.17, 0.899, 10.109], [3.563, 7.606, 11.093], [9.06, 3.06, 6.371], [9.16, 4.525, 7.015], [2.323, 1.757, 8.242], [9.484, 4.062, 10.719], [5.126, 3.12, 12.727], [1.397, 6.102, 10.351], [2.502, 4.258, 5.012], [5.231, 5.897, 5.234], [8.722, 7.815, 9.355], [6.434, 2.194, 12.531], [0.892, 1.212, 8.763], [1.892, 6.64, 8.804], [5.14, 7.508, 11.074], [10.018, 5.582, 16.786], [6.396, 6.218, 6.378], [2.581, 7.828, 12.344], [6.425, 4.864, 7.315], [9.197, 1.808, 7.404], [7.745, 5.719, 12.844], [5.918, 7.503, 7.234], [6.14, 3.351, 6.738], [2.119, 2.193, 6.689], [5.834, 2.175, 7.808], [2.84, 2.862, 9.303], [3.899, 4.96, 5.661], [5.769, 8.511, 12.198], [10.445, 3.09, 5.43], [4.702, 3.563, 5.989], [3.334, 7.342, 13.689], [1.208, 5.575, 16.7], [10.444, 5.379, 10.491], [9.571, 3.223, 12.075], [4.061, 2.236, 13.609], [2.961, 3.511, 10.76], [5.718, 6.006, 11.196], [9.045, 0.762, 9.873], [7.493, 2.953, 5.856], [3.766, 5.809, 16.982], [7.932, 7.084, 10.55], [9.689, 8.793, 10.254], [9.703, 6.746, 17.906], [9.209, 6.753, 8.222], [0.376, 6.528, 6.404], [5.028, 0.92, 8.472], [8.005, 10.453, 12.04], [9.854, 1.72, 8.887], [5.696, 10.062, 7.972], [9.309, 6.097, 6.774], [1.32, 4.409, 7.385], [2.379, 6.678, 17.232], [7.364, 10.148, 22.17], [0.489, 4.952, 19.393], [2.11, 2.412, 23.936], [5.614, 3.784, 22.461], [2.208, 3.318, 20.385], [0.679, 8.991, 18.35], [3.866, 6.367, 23.563], [9.391, 1.287, 17.235], [2.114, 3.782, 22.463], [7.331, 7.384, 19.818], [9.113, 9.034, 22.463], [2.997, 0.761, 18.974], [5.616, 5.222, 23.987], [7.258, 2.352, 19.878], [10.481, 6.762, 19.806], [7.362, 7.622, 21.979], [0.366, 6.369, 23.563], [0.361, 7.621, 21.979], [9.113, 7.664, 23.936], [5.733, 8.821, 20.35], [0.517, 1.816, 16.081], [5.615, 10.472, 23.986], [8.128, 2.71, 16.367], [2.297, 9.037, 20.383], [2.297, 6.853, 18.848], [9.072, 8.712, 20.163], [2.111, 7.662, 23.938], [8.729, 6.111, 20.31], [2.113, 9.033, 22.465], [7.365, 6.369, 23.562], [3.858, 7.621, 21.98], [7.25, 4.04, 15.242], [0.364, 1.12, 23.561], [0.364, 10.147, 22.173], [9.26, 9.992, 18.47], [5.621, 3.687, 20.235], [5.472, 1.119, 19.892], [7.021, 3.31, 18.06], [0.36, 2.37, 21.977], [9.58, 2.37, 14.822], [1.363, 0.11, 16.496], [0.414, 2.992, 19.565], [5.645, 4.852, 18.402], [9.114, 10.472, 23.987], [3.857, 2.37, 21.977], [5.784, 10.105, 18.59], [0.365, 4.898, 22.174], [2.114, 10.471, 23.987], [7.008, 6.248, 17.829], [5.611, 2.414, 23.932], [0.244, 0.746, 19.502], [3.908, 7.752, 19.809], [2.116, 5.221, 23.988], [3.864, 1.12, 23.561], [9.111, 2.414, 23.932], [3.864, 4.897, 22.173], [5.611, 7.663, 23.935], [9.114, 3.784, 22.461], [4.328, 8.781, 18.217], [7.364, 1.12, 23.56], [3.863, 10.146, 22.173], [9.43, 9.023, 16.571], [7.721, 0.588, 19.142], [5.613, 9.034, 22.462], [3.877, 2.339, 19.806], [7.359, 2.373, 21.976], [1.894, 3.228, 15.022], [7.861, 7.531, 16.454], [9.115, 5.222, 23.987], [7.411, 8.767, 18.175], [7.365, 4.899, 22.171], [5.366, 6.298, 19.772], [0.682, 9.04, 16.169], [6.817, 9.042, 15.47], [1.422, 0.99, 13.981], [2.726, 3.963, 16.762], [4.472, 3.399, 11.286], [7.364, 1.226, 14.995], [5.9, 0.156, 11.849], [2.06, 7.942, 16.29], [8.461, 1.882, 13.14], [7.912, 4.505, 10.518], [6.325, 6.677, 15.087], [4.189, 3.413, 18.081], [5.131, 8.195, 14.207], [5.688, 0.496, 16.791], [10.463, 0.038, 12.089], [6.722, 5.249, 14.174], [1.315, 2.74, 17.7], [9.032, 3.206, 20.273], [2.343, 2.414, 13.521], [1.651, 10.206, 19.208], [2.282, 9.43, 12.51], [1.965, 2.81, 11.877]]}, "structure_after_r2SCAN": {"cell_angstrom": [10.5, 10.5, 29.0], "elements": "Si O O Si Si O O O O Si O O O Si O Si O Si O O O O Si O Si Si Si Si O O Si O O O Si Si Si Si O O O O Si O O O Si O O O O O O O O Si O O O O O O O O O Si O Si O Si O Si O O O Hf O O Hf O Hf Hf Hf O O Hf Hf O Hf O O O Hf O Hf O O O O O Hf Hf O O Hf O Hf O O O O O O Hf Hf O O Hf O O O O O Hf O Hf O O O Hf O Hf O O O Hf Hf O O Hf O O O O Ge O O In O O In O In O O O In O O Ge O O Ge Ge O O", "tags": "0111101011101010110111000111001100110100100001010011111111011110001000012122112121212112222112111121222122111121111221221211222222122112121121211111111111111111111111", "positions_angstrom": [[6.169, 8.598, 8.393], [0.414, 9.141, 14.292], [9.929, 3.204, 9.42], [9.308, 10.17, 11.003], [6.222, 0.108, 15.27], [3.147, 6.063, 6.634], [2.587, 5.055, 10.692], [7.966, 6.501, 5.891], [5.452, 8.191, 9.704], [7.394, 5.8, 11.235], [9.122, 6.245, 15.502], [3.481, 0.656, 8.054], [5.235, 10.36, 13.974], [1.668, 5.991, 7.324], [5.361, 4.547, 13.418], [1.436, 3.488, 6.025], [1.297, 7.134, 11.624], [1.048, 10.085, 13.164], [7.749, 8.847, 8.585], [9.528, 4.043, 16.972], [5.165, 0.893, 10.109], [3.609, 7.531, 11.117], [9.06, 3.06, 6.371], [9.16, 4.525, 7.015], [2.323, 1.757, 8.242], [9.521, 4.059, 10.7], [5.17, 3.134, 12.669], [1.417, 6.102, 10.343], [2.502, 4.258, 5.012], [5.231, 5.897, 5.234], [8.749, 7.835, 9.336], [6.461, 2.182, 12.477], [0.892, 1.212, 8.763], [1.892, 6.64, 8.804], [5.184, 7.481, 11.073], [9.96, 5.577, 16.73], [6.396, 6.218, 6.378], [2.598, 7.814, 12.329], [6.425, 4.864, 7.315], [9.197, 1.808, 7.404], [7.831, 5.737, 12.798], [5.918, 7.503, 7.234], [6.14, 3.351, 6.738], [2.119, 2.193, 6.689], [5.834, 2.175, 7.808], [2.863, 2.889, 9.256], [3.899, 4.96, 5.661], [5.801, 8.464, 12.218], [10.445, 3.09, 5.43], [4.702, 3.563, 5.989], [3.298, 7.338, 13.704], [1.148, 5.578, 16.629], [10.472, 5.376, 10.488], [9.601, 3.218, 12.053], [4.101, 2.284, 13.585], [2.993, 3.52, 10.716], [5.786, 5.989, 11.134], [9.029, 0.779, 9.87], [7.493, 2.953, 5.856], [3.714, 5.842, 16.896], [7.99, 7.113, 10.551], [9.737, 8.818, 10.196], [9.637, 6.775, 17.816], [9.209, 6.753, 8.222], [0.376, 6.528, 6.404], [5.028, 0.92, 8.472], [8.036, 10.414, 12.022], [9.854, 1.72, 8.887], [5.696, 10.062, 7.972], [9.309, 6.097, 6.774], [1.32, 4.409, 7.385], [2.315, 6.686, 17.147], [7.28, 10.169, 22.074], [0.424, 5.01, 19.321], [2.026, 2.434, 23.839], [5.53, 3.805, 22.364], [2.118, 3.322, 20.275], [0.607, 9.003, 18.269], [3.782, 6.388, 23.467], [9.41, 1.3, 17.164], [2.03, 3.804, 22.366], [7.253, 7.416, 19.733], [9.029, 9.055, 22.366], [2.958, 0.768, 18.875], [5.533, 5.243, 23.89], [7.185, 2.377, 19.792], [10.411, 6.821, 19.731], [7.278, 7.643, 21.882], [0.282, 6.39, 23.467], [0.277, 7.642, 21.882], [9.03, 7.685, 23.84], [5.655, 8.865, 20.253], [0.534, 1.818, 15.989], [5.532, 10.493, 23.889], [8.097, 2.686, 16.332], [2.231, 9.063, 20.281], [2.241, 6.87, 18.76], [9.002, 8.749, 20.078], [2.027, 7.683, 23.842], [8.662, 6.16, 20.223], [2.029, 9.054, 22.368], [7.282, 6.39, 23.466], [3.775, 7.642, 21.883], [7.286, 3.998, 15.154], [0.28, 1.141, 23.464], [0.28, 10.168, 22.076], [9.202, 10.023, 18.372], [5.546, 3.718, 20.149], [5.412, 1.157, 19.789], [6.962, 3.34, 17.977], [0.276, 2.392, 21.88], [9.578, 2.377, 14.777], [1.346, 0.105, 16.431], [0.332, 3.052, 19.418], [5.588, 4.873, 18.336], [9.03, 10.493, 23.89], [3.773, 2.392, 21.881], [5.721, 10.137, 18.495], [0.282, 4.919, 22.077], [2.031, 10.492, 23.89], [6.955, 6.271, 17.774], [5.527, 2.435, 23.835], [0.199, 0.776, 19.418], [3.844, 7.78, 19.707], [2.033, 5.242, 23.891], [3.78, 1.141, 23.465], [9.027, 2.435, 23.836], [3.78, 4.918, 22.076], [5.528, 7.684, 23.838], [9.03, 3.806, 22.364], [4.286, 8.787, 18.106], [7.281, 1.141, 23.463], [3.779, 10.168, 22.076], [9.378, 9.045, 16.463], [7.658, 0.641, 18.998], [5.529, 9.056, 22.366], [3.795, 2.363, 19.711], [7.275, 2.394, 21.879], [1.88, 3.251, 14.918], [7.825, 7.53, 16.396], [9.031, 5.243, 23.89], [7.358, 8.795, 18.095], [7.281, 4.92, 22.074], [5.296, 6.328, 19.695], [0.636, 9.051, 16.086], [6.709, 9.041, 15.466], [1.483, 0.985, 13.916], [2.711, 3.987, 16.643], [4.502, 3.406, 11.235], [7.385, 1.177, 14.95], [5.92, 0.127, 11.826], [1.997, 7.946, 16.211], [8.47, 1.883, 13.1], [7.958, 4.513, 10.478], [6.343, 6.659, 15.021], [4.144, 3.438, 17.99], [5.096, 8.185, 14.202], [5.619, 0.563, 16.704], [10.516, 0.06, 12.017], [6.806, 5.251, 14.112], [1.306, 2.774, 17.59], [8.96, 3.231, 20.17], [2.384, 2.42, 13.452], [1.59, 10.233, 19.098], [2.332, 9.427, 12.454], [2.002, 2.776, 11.805]]}, "run_times": ["melt and quench of 2 cells with the learned potential PET-MAD, 64 runs (166 atoms): 2,093 to 8,731 s each on 4 vCPUs (AMD EPYC, Intel Xeon).", "r²SCAN relaxation, 128 runs (166 atoms): 123 to 1,197 s each on 16 vCPUs (AMD EPYC, Intel Xeon).", "HSE06 single point, 4 runs (166 atoms): 577 to 977 s each on 16 vCPUs (AMD EPYC, Intel Xeon)."]}